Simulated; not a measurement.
{"formula": "Ag3Sc3ZrSe8", "space_group": "R-3m", "property": "effective masses", "method": {"name": "r²SCAN without spin–orbit coupling or phonons, as the bare bands' conductivity masses, averaged over each edge's carriers at 300 K", "program": "The DFT code and BoltzTraP2 26.3.1", "known_error": "In our tests against HSE06 with spin–orbit coupling, r²SCAN's mean masses were 8% off for the electrons of 12 semiconductors and 13% off for the holes of nine, which were mostly too light."}, "notes": ["A carrier's mass is the harmonic mean over directions.", "The distance to the next band is the least at one k-point, among the states within 0.1 eV of the edge.", "Spin–orbit coupling splits a degenerate valence top, and can make the holes' density-of-states mass lighter.", "Coordinates of k are in the reciprocal axes of the conventional cell.", "The remaining notes are on the crystal's structure and ground state.", "r²SCAN puts Cu's and Ag's filled d levels too high, so such a compound's gap is typically 0.6 to 1.1 eV too narrow, and can close."], "values": {"electron_mass_mₑ": 1.0, "electron_masses_by_direction_mₑ": {"in the ab plane": 0.9, "along c": 1.3}, "electron_density_of_states_mass_mₑ": 1.7, "effective_density_of_conduction_states_at_300_K_per_cm3": 5.3e+19, "conduction_bottom_at": "Γ", "distance_to_the_next_conduction_band_eV": 0.0, "hole_mass_mₑ": 0.38, "hole_masses_by_direction_mₑ": {"in the ab plane": 0.29, "along c": 0.9}, "hole_density_of_states_mass_mₑ": 0.75, "effective_density_of_valence_states_at_300_K_per_cm3": 1.6e+19, "valence_top_at": "zone-boundary point k = (0, 0, 1.5)", "distance_to_the_next_valence_band_eV": 0.0}, "structure": {"cell": {"a": 7.803, "c": 19.894}, "sites": [["Ag", "9d", 0.5, 0, 0.5], ["Sc", "9e", 0.5, 0, 0], ["Zr", "3a", 0, 0, 0], ["Se", "6c", 0, 0, 0.2563], ["Se", "18h", 0.1668, 0.8332, 0.5902]], "relaxed_in": "r²SCAN", "starting_structure": "a calculated one from the Alexandria database"}, "ground_state": {"method": "r²SCAN", "program": "dft", "energy_above_hull_meV_per_atom": 38, "magnetic_order": "none"}, "notes_on_the_results": {"notes": ["Two bands meet at the conduction bottom, to within 5 meV.", "Two bands meet at the valence top, to within 5 meV."]}, "run_times": {"this_property": ["r²SCAN single point with band energies (15 atoms, 3×3×3 k-mesh, bands at 28 k-points): 22 s on 4 vCPUs (AMD EPYC).", "r²SCAN single point with band energies, 5 runs (15 atoms, 3×3×3 k-mesh): from 16 s (bands at 112 k-points) to 51 s (bands at 252 k-points) on 16 vCPUs, summing to 2.5 min.", "BoltzTraP2, band interpolation and Boltzmann transport (15 atoms, 5 bands, 521 irreducible k-points): 17 s on 4 vCPUs (AMD EPYC).", "Together these used 42 vCPU-minutes."]}}